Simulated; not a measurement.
{"formula": "V2AlN", "space_group": "P6_3/mmc", "property": "plasma frequency and Fermi velocity", "method": {"name": "r²SCAN", "program": "The DFT code and BoltzTraP2 26.3.1", "known_error": "In our tests on 28 metals, its plasma frequencies missed the measured ones by 13% in the median and were mostly too high, most of all in the magnets Fe and FeSn, at 1.7 and 2.6 times the measured."}, "notes": ["BoltzTraP2 interpolated the bands from 210 irreducible k-points. The sums over the Fermi surface are at 300 K, without spin–orbit coupling, averaged over magnetic domains. The plasma frequency is Drude's, unscreened. All electrons are taken to have one mean free path λ, which isn't calculated. Correlations that make electrons heavier are left out.", "These are the figures of the magnetic order that is given, and can change much with that order."], "caution": "The crystal's structure or ground state is in some doubt; see the notes after the results.", "structure": {"cell": {"a": 2.85, "c": 13.263}, "sites": [["V", "4f", "1/3", "2/3", 0.5863], ["Al", "2c", "1/3", "2/3", 0.25], ["N", "2a", 0, 0, 0]], "relaxed_in": "r²SCAN", "starting_structure": "a calculated one, made by putting other elements into a structure from the Materials Project or the Crystallography Open Database and relaxing it with the learned potential PET-OMat"}, "values": {"plasma_frequency_eV": 2.59, "rms_fermi_velocity_1e5_m_per_s": 2.5, "resistivity_times_mean_free_path_1e-16_ohm_m2": 20.1, "lowest_plasma_frequency_eV": 1.57, "highest_plasma_frequency_eV": 2.97, "resistivity_times_mean_free_path_along_best_axis_1e-16_ohm_m2": 15.9, "resistivity_times_mean_free_path_along_worst_axis_1e-16_ohm_m2": 42.5}, "ground_state": {"method": "r²SCAN", "program": "dft", "energy_above_hull_meV_per_atom": 40, "magnetic_order": "antiferromagnetic"}, "notes_on_the_results": {"notes": ["The plasma frequency is 2.97 eV in the ab plane and 1.57 along c, with a root mean square of 2.59. On their own k-mesh, these sums have 0.48 states per eV and atom at the Fermi level.", "The resistivity times λ is 15.9 × 10⁻¹⁶ Ω m² in the ab plane and 42.5 along c, with a harmonic mean of 20.1.", "The remaining notes are on the crystal's structure and ground state.", "DFT often gives a metal weak moments that the real one lacks, so this one's may not be real.", "In its magnetic order, a distortion strains the crystal by up to 0.4%, which is averaged out in the structure that is given."]}, "run_times": {"this_property": ["r²SCAN single point with band energies, 3 runs (16 atoms, 600 k-points, spin-polarised): from 22 s (bands at 82 k-points) to 45 s (bands at 320 k-points) on 16 vCPUs (AMD EPYC), summing to 1.7 min.", "BoltzTraP2, band interpolation and Boltzmann transport, 2 runs (16 atoms, 16 bands): 5 s (82 irreducible k-points) and 6 s (210 irreducible k-points) on 4 vCPUs (AMD EPYC).", "Together these used 28 vCPU-minutes."]}}